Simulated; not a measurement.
{"formula": "Ba6Co11Ga2O26", "space_group": "P-3m1", "property": "band gap", "method": {"name": "HSE06, without phonons or spin–orbit coupling", "program": "dft", "known_error": "In our tests on 44 magnetic insulators of 3d metals, HSE06 missed the measured gap, mostly an edge of absorption, by 0.7 eV on average, and was usually too wide."}, "notes": ["The least direct gap is taken within one spin.", "HSE06's band edges were sought on its k-mesh, at points where the ground state's bands lie at or near their edges, and where its own levels pointed to a narrower gap. So a place that symmetry doesn't fix is usually taken from those bands, and is only rough.", "Coordinates of k are in the reciprocal axes of the conventional cell.", "The remaining notes are on the crystal's structure and ground state.", "r²SCAN+U can choose the wrong magnetic order, or give one to a crystal that really has none."], "caution": "The crystal's structure or ground state is in some doubt; see the notes after the results.", "structure": {"cell": {"a": 5.673, "c": 18.948}, "sites": [["Ba", "2c", 0, 0, 0.1933], ["Ba", "2d", "1/3", "2/3", 0.331], ["Ba", "2d", "1/3", "2/3", 0.5533], ["Co", "1a", 0, 0, 0], ["Co", "1b", 0, 0, 0.5], ["Co", "2c", 0, 0, 0.3714], ["Co", "2d", "1/3", "2/3", 0.7302], ["Co", "2d", "1/3", "2/3", 0.878], ["Co", "3e", 0.5, 0, 0], ["Ga", "2d", "1/3", "2/3", 0.15], ["O", "2d", "1/3", "2/3", 0.0518], ["O", "6i", 0.1478, 0.8522, 0.4349], ["O", "6i", 0.1617, 0.8383, 0.6866], ["O", "6i", 0.1807, 0.8193, 0.9433], ["O", "6i", 0.4903, 0.5097, 0.8163]], "relaxed_in": "r²SCAN+U (U = 2.3 eV on Co)", "starting_structure": "a calculated one from the Alexandria database"}, "values": {"band_gap_eV": 2.34, "gap_type": "indirect", "valence_top_at": "near k = (0.2, 0, 0)", "conduction_bottom_at": "near k = (0.33, 0.31, 0.11)", "least_direct_gap_eV": 2.39, "least_direct_gap_at": "L", "sizes_of_the_largest_moments_within_atomic_spheres_μB": {"Co": 2.93, "O": 0.18}}, "ground_state": {"method": "r²SCAN+U", "program": "dft", "energy_above_hull_meV_per_atom": 18, "band_gap_eV": 0.96, "magnetic_order": "ferrimagnetic", "kind_of_order_is_decided_in_this_method": false}, "notes_on_the_results": {"notes": ["Both edges belong to the minority spin.", "The remaining notes are on the crystal's structure and ground state.", "The magnetic order is undecided, since the lowest states are too close to rank with confidence."]}, "run_times": {"this_property": ["HSE06 single point with band energies (45 atoms, 12 k-points, bands at 5 k-points, spin-polarised): 3.8 min on 32 vCPUs (Intel Xeon)."]}}